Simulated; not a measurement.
{"formula": "C7H4OCl2", "space_group": "P2_1", "property": "relaxed structure and formation energy", "method": {"name": "r²SCAN+rVV10", "program": "dft", "known_error": "On molecular and organic crystals with hydrogen in our tests, none with a Hubbard U, it put 14 formation energies 0.1 eV per atom below their measured enthalpies, and made volumes 5% too small, on average. Its competing phases and elements may have used any of our builds. Put on one zero, their energies agreed within 0.13 meV per atom in nine of ten, but about one magnetic run in fifty ended in another state."}, "notes": ["A learned potential took the relaxation's first steps, and DFT finished it. No distortion of lower symmetry was looked for, except any that an order of spins or orbitals brings, so the crystal may be unstable against one.", "The hull is built from a list of measured and predicted phases of these elements, in the same method. Most of those were relaxed by a learned potential and then loosely by DFT, which in a few left the potential's cell as it was.", "The formation energy leaves out zero-point energy, which matters with so much hydrogen.", "The cohesive energy is relative to free atoms, and not to free molecules.", "An organic compound can lie far above the hull and still keep, since its bonds change only over high barriers.", "A label such as C1 counts that element's sites, in the structure's order.", "The formation energy is relative to graphite, H₂ molecules, O₂ molecules and Cl₂ molecules.", "Our list of phases has no other structure of this formula, so none was compared.", "In a crystal of molecules, the gap in r²SCAN+rVV10 was typically 35 to 45% narrower than by G₀W₀ in our tests."], "values": {"formation_energy_eV_per_atom": -0.157, "energy_above_hull_meV_per_atom": 280, "cohesive_energy_eV_per_atom": 5.07, "band_gap_eV": 2.79, "gap_is_direct": false, "least_direct_gap_eV": 2.84, "density_g_per_cm3": 1.72, "volume_Å3_per_atom": 12.05, "magnetic_order": "none", "dimensions_of_bonding": 0, "is_polar": true, "nearest_neighbours_Å": {"C–H": 1.08, "C–O": 1.22, "C–C": 1.38, "C–Cl": 1.72}, "neighbours": {"C1": "1 H at 1.11 Å, 1 O at 1.22 Å and 1 C at 1.46 Å (O–C–C 124°)", "C2, C5 and C7": "1 H at 1.08 to 1.09 Å and 2 C at 1.38 to 1.40 Å (C–C–C 119 to 120°)", "C3": "3 C (2 at 1.40 and 1 at 1.46 Å)", "C4 and C6": "2 C at 1.38 to 1.40 Å (119 to 121° apart) and 1 Cl at 1.72 Å", "H1, H2, H3 and H4": "1 C at 1.08 to 1.11 Å", "O": "1 C at 1.22 Å", "Cl1 and Cl2": "1 C at 1.72 Å"}, "lowest_mixture_of_other_formulas": [{"formula": "C", "share_of_atoms": 0.5}, {"formula": "(H3O)Cl", "space_group": "R3m", "share_of_atoms": 0.357, "formation_energy_eV_per_atom": -0.969, "structure_is_from": "the Materials Project"}, {"formula": "HCl", "space_group": "Cmc2_1", "share_of_atoms": 0.143, "formation_energy_eV_per_atom": -0.632, "structure_is_from": "the Materials Project"}], "energy_above_that_mixture_meV_per_atom": 280}, "measured": ["Measured at 120 K: a = 3.809 Å, b = 14.889 Å, c = 6.201 Å and β = 91.85° (Solanko and Bond, Acta Crystallographica B, 2011; COD 2104976). The relaxed volume is 4.0% smaller. In the measured cell, the relaxed fractional coordinates put every atom but H within 0.13 Å of its measured place, and every H within 0.22 Å. A measured place of H is often rough, above all where it was found with X-rays, which hardly see H and put it too near the atom that it is bonded to.", "Measured: volume 12.56 Å³/atom (120 K, diffraction)."], "structure": {"cell": {"a": 3.729, "b": 14.838, "c": 6.103, "beta": 92.79}, "sites": [["C", "2a", 0.0373, 0, 0.3896], ["C", "2a", 0.1154, 0.8383, 0.2999], ["C", "2a", 0.1552, 0.9289, 0.2431], ["C", "2a", 0.2208, 0.7715, 0.1587], ["C", "2a", 0.3012, 0.9523, 0.0448], ["C", "2a", 0.363, 0.7958, 0.9583], ["C", "2a", 0.4032, 0.8858, 0.9015], ["H", "2a", 0.0001, 0.8207, 0.4538], ["H", "2a", 0.0946, 0.0697, 0.336], ["H", "2a", 0.3318, 0.0228, 1.0012], ["H", "2a", 0.5193, 0.903, 0.7479], ["O", "2a", 0.1175, 0.4865, 0.4425], ["Cl", "2a", 0.1752, 0.66, 0.2313], ["Cl", "2a", 0.4925, 0.7145, 0.7767]], "relaxed_in": "r²SCAN+rVV10", "before_relaxation": {"source": "a measured one from the Crystallography Open Database", "space_group": "P2_1", "cell": {"a": 3.809, "b": 14.889, "c": 6.201, "beta": 91.85}, "sites": [["C", "2a", 0.016, 0, 0.373], ["C", "2a", 0.1087, 0.8391, 0.2861], ["C", "2a", 0.1395, 0.9291, 0.2287], ["C", "2a", 0.2198, 0.7735, 0.1474], ["C", "2a", 0.2846, 0.9527, 0.0321], ["C", "2a", 0.3601, 0.7974, 0.9501], ["C", "2a", 0.3942, 0.8866, 0.8935], ["H", "2a", 0.0118, 0.823, 0.42], ["H", "2a", 0.0556, 0.0606, 0.3328], ["H", "2a", 0.3076, 0.0141, 0.9941], ["H", "2a", 0.4926, 0.9024, 0.7599], ["O", "2a", 0.1327, 0.4864, 0.4605], ["Cl", "2a", 0.1849, 0.6616, 0.2215], ["Cl", "2a", 0.4972, 0.7162, 0.7712]]}}, "notes_on_the_results": {"notes": ["The strongest bonds, judged by their lengths, form separate C₇H₄OCl₂ groups, and the shortest contact between those is H–O at 2.21 Å. Between atoms other than H it is O–Cl at 2.89 Å.", "No moments survive from a start with parallel spins.", "The band gap is indirect, from Γ to the zone-boundary point k = (0, 0, 0.5). The least direct gap lies at the zone-boundary point k = (0, 0, 0.5). Here k is in the reciprocal axes of the conventional cell."]}, "run_times": {"relaxation_and_ground_state": ["The learned potential PET-MAD, first guess at the structure, which DFT may not use (28 atoms): 21 s on 4 vCPUs (AMD EPYC).", "r²SCAN+rVV10 single point (28 atoms, 24 k-points, spin-polarised): 12 s on 16 vCPUs (AMD EPYC).", "r²SCAN+rVV10 relaxation, 3 runs (28 atoms): from 9 s (30 k-points, 2 steps) to 25 s (24 k-points, 13 steps) on 16 vCPUs (AMD EPYC), summing to 51 s.", "r²SCAN+rVV10 single point with band energies, 3 runs (28 atoms, 30 k-points): from 10 s (bands at 20 k-points) to 13 s (bands at 78 k-points) on 16 vCPUs (AMD EPYC), summing to 34 s.", "Together these used 27 vCPU-minutes."]}}